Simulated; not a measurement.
{"formula": "Zr4Co2In4Ga", "space_group": "P2/m", "property": "magnetic ground state among collinear orders", "method": {"name": "r²SCAN", "program": "dft", "known_error": "On metals of V to Ni other than oxides and halides in our tests, it told rightly whether a magnet has a net moment or is an antiferromagnet in 82 of 96, made strong magnets' net moments 14% too large on average, and gave moments to 13 of 22 that have no magnetic order. Its competing phases and elements may have used any of our builds. Put on one zero, their energies agreed within 0.13 meV per atom in nine of ten, but about one magnetic run in fifty ended in another state."}, "notes": ["The moments are spins alone, and a site's is that within a sphere whose radius is about 0.4 of its atom's shortest bond.", "A label such as Zr2 counts that element's sites, in the structure's order.", "r²SCAN puts the magnetic metals Cr, Fe and Co too low in energy beside many of their compounds, so one that has been made can seem unstable, most of all where that element is among its competing phases.", "Plain r²SCAN's moments in the antiferromagnetic metals that we tested were about right where the measured ones are large, but 1 to 2 μB too high where those are about 2 μB or less. Plain r²SCAN also gives moments, small or large, to many metals that have no magnetic order."], "caution": "Some of these results are doubtful; see the notes after them.", "structure": {"cell": {"a": 7.35, "b": 3.259, "c": 9.083, "beta": 95.95}, "sites": [["Zr", "2m", 0.2936, 0, 0.5591], ["Zr", "2m", 0.3077, 0, 0.1472], ["Co", "2n", 0.4239, 0.5, 0.3635], ["In", "2n", 0.0382, 0.5, 0.3234], ["In", "2n", 0.3374, 0.5, 0.8565], ["Ga", "1b", 0, 0.5, 0]], "relaxed_in": "r²SCAN", "starting_structure": "a calculated one, made by putting other elements into a structure from the Materials Project or the Crystallography Open Database and relaxing it with the learned potential PET-OMat"}, "values": {"magnetic_order": "antiferromagnetic", "kind_of_order_is_decided_in_this_method": true, "net_moment_μB_per_formula_unit": 0.0, "site_moments_μB": {"Zr2": [0.07, -0.07], "Co": [1.07, -1.07]}, "list_of_orders": [{"order": "the ground state's order (spins opposed in all of the Co–Co pairs at 2.62 Å, none at 6.79 Å and none at 6.91 Å)", "energy_meV_per_magnetic_atom": -35}, {"order": "spins opposed in all of the Co–Co pairs at 2.62 Å, all at 6.79 Å and none at 6.91 Å", "energy_meV_per_magnetic_atom": -31}, {"order": "spins opposed in all of the Co–Co pairs at 2.62 Å, all at 6.79 Å and all at 6.91 Å", "energy_meV_per_magnetic_atom": -30}, {"order": "spins opposed in all of the Co–Co pairs at 2.62 Å, none at 6.79 Å and all at 6.91 Å", "energy_meV_per_magnetic_atom": -28}, {"order": "parallel spins (0.8 μB on Co)", "energy_meV_per_magnetic_atom": 0}]}, "ground_state": {"method": "r²SCAN", "program": "dft", "energy_above_hull_meV_per_atom": 33}, "notes_on_the_results": {"notes": ["By their coarse meshes of k-points, the list's energies can be several meV off.", "Spins are opposed in all of the Co–Co pairs at 2.61 Å and in none at 3.26 Å. The spins form (101) layers 2.3 to 3.1 Å apart, two up and two down.", "This is the lowest state found from 17 collinear starts. The list's distances and energies, per Co, are from rougher runs with fewer k-points, on the structure relaxed from parallel spins. With the two compared states relaxed and with the full k-points, this state lies 35 meV per Co below parallel spins. The list leaves out further states, from −1.6 up."]}}